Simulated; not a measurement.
{"material": "amorphous Si₅₅Al₄₅ oxide", "nominal_atomic_percent": {"Al": 16.22, "O": 63.96, "Si": 19.82}, "how_its_cells_were_made": "The learned potential PET-MAD-S 1.6 cooled 6 melts of about 99 atoms (starting temperature 3900 to 4300 K) at 86 to 95 K/ps, with its pressure corrected to DFT's, to 45% of their starting temperature, and then to 300 K in a few ps. VASP, in r²SCAN+rVV10 without spin, then relaxed each glass's atoms and volume at 0 K. Springs kept the hot anions from pairing. So fast a quench leaves more disorder than a real glass has, and the composition may really crystallise or unmix.", "cell": "Number 5 of 6. One cell's values scatter about the glass's.", "atoms_in_the_cell": {"Al": 16, "O": 62, "Si": 19}, "structure": {"method": "A learned potential's quench, last relaxed in r²SCAN+rVV10 by our DFT code.", "cubic_cell_side_angstrom": 10.726, "positions_angstrom": {"Al": [[4.71, 5.02, 4.74], [7.14, 9.0, 8.47], [3.54, 1.29, 2.77], [5.13, 8.56, 0.04], [1.15, 7.75, 3.93], [10.51, 3.61, 7.54], [8.55, 4.66, 10.01], [9.97, 8.75, 1.96], [6.49, 7.71, 5.13], [7.56, 10.67, 5.87], [5.95, 9.75, 3.25], [9.61, 0.12, 8.25], [8.8, 0.78, 2.96], [1.76, 0.58, 6.87], [2.25, 7.73, 0.96], [9.81, 6.66, 8.37]], "O": [[8.85, 6.13, 0.18], [3.75, 7.9, 7.4], [8.17, 10.08, 7.42], [10.15, 7.39, 3.11], [2.66, 10.7, 5.44], [3.02, 2.51, 3.86], [1.86, 2.27, 6.38], [8.41, 7.74, 9.01], [6.92, 4.51, 9.63], [4.11, 7.56, 1.11], [8.33, 0.82, 0.91], [4.54, 3.62, 9.98], [9.01, 2.48, 2.93], [8.94, 3.35, 0.48], [0.81, 9.38, 4.2], [7.5, 10.35, 2.64], [1.65, 6.13, 1.05], [0.54, 2.31, 8.49], [6.42, 7.4, 10.59], [0.07, 1.61, 0.25], [9.51, 4.83, 8.56], [9.68, 2.71, 6.26], [2.85, 3.8, 1.3], [2.6, 1.92, 10.21], [5.24, 6.47, 5.67], [0.4, 7.33, 9.24], [0.29, 4.09, 2.08], [9.98, 6.99, 6.7], [8.88, 0.53, 4.82], [2.64, 10.37, 8.06], [10.68, 9.94, 9.28], [8.87, 1.48, 9.13], [10.19, 10.47, 2.47], [4.35, 1.92, 5.92], [1.48, 6.72, 5.21], [10.01, 5.36, 4.73], [6.75, 9.45, 4.92], [2.56, 7.8, 2.85], [4.87, 10.17, 6.68], [7.32, 9.94, 9.98], [3.39, 4.39, 5.65], [0.96, 4.02, 10.32], [4.99, 5.71, 8.3], [5.74, 3.29, 7.64], [7.78, 6.91, 4.31], [0.79, 4.81, 6.86], [0.45, 1.31, 4.29], [10.68, 0.35, 6.75], [0.55, 8.57, 0.85], [5.78, 9.72, 1.27], [6.42, 7.87, 7.19], [2.16, 0.27, 2.47], [4.45, 1.79, 1.37], [5.25, 8.13, 3.52], [4.73, 0.24, 3.88], [8.44, 8.64, 1.02], [5.96, 3.82, 5.0], [6.78, 1.44, 6.03], [2.44, 8.66, 10.16], [8.64, 5.1, 2.59], [4.36, 5.72, 3.19], [5.04, 9.26, 9.12]], "Si": [[0.25, 5.97, 5.93], [3.7, 2.79, 0.35], [4.2, 0.29, 5.47], [7.39, 10.12, 0.87], [3.94, 9.45, 7.9], [1.46, 4.58, 1.04], [5.04, 6.92, 7.26], [1.1, 2.43, 9.97], [5.55, 4.28, 8.9], [2.94, 2.89, 5.4], [8.01, 7.43, 10.59], [0.82, 8.72, 9.88], [9.22, 1.75, 10.65], [10.13, 1.38, 5.52], [5.86, 2.72, 6.15], [4.13, 7.22, 2.74], [9.44, 3.78, 2.13], [0.89, 0.02, 3.39], [9.08, 6.19, 3.73]]}}, "density": {"method": "The volume that VASP's r²SCAN+rVV10 gave after the learned potential's quench.", "known_error": "It was 4% from the measured density (root mean square) in 45 oxide glasses and dense films.", "g_per_cm3": 2.63}, "thermal_conductivity": {"method": "Calculated by the harmonic theory of Allen and Feldman, in r²SCAN+rVV10 without spin, by our plane-wave PAW DFT code. That relaxed the cell's atoms again at its volume, to 0.003 eV/Å, and found its force constants by perturbation theory, at 500 eV and Γ. They were interpolated to 4×4×4 wavevectors, with the long-ranged forces of the Born charges. A mode's diffusivity sums its couplings to the others by the heat flux, and we gave that sum's delta function a Gaussian's standard deviation of 1.6 meV, which is four spacings of the lower half of the modes. The modes have Bose–Einstein statistics, and the structure is frozen at every temperature. Anharmonicity, the long free paths of sound waves, any electrons' heat and a film's interfaces are left out.", "known_error": "It usually reads low, and it failed its check on films. For about 55 bulk oxide glasses at room temperature, it gave a median 0.8 of the measured value, and 0.65 to 1.1 for eight in ten. About a quarter of those were measured as diffusivities, which we multiplied by our own heat capacities. For 19 oxide and nitride films the median was 0.8 too, but that range was 0.5 to 1.6, and it predicted the changes between one laboratory's films no better than assuming none. In–Zn and In–Ga–Zn oxides read 0.45 to 0.75, and no oxide of Hf or Zr could be checked. Other temperatures are nearly unchecked, and the cold values can be much lower still, as Si₃N₄'s was at 100 K.", "at_300_k_w_per_m_k": 1.02, "along_x_y_and_z_at_300_k_w_per_m_k": [0.929, 1.05, 1.07], "by_temperature_w_per_m_k": {"100 K": 0.453, "150 K": 0.665, "200 K": 0.819, "250 K": 0.933, "300 K": 1.02, "400 K": 1.13, "500 K": 1.2, "600 K": 1.24}}, "dielectric_response": {"method": "Perturbation theory in r²SCAN+rVV10 by our DFT code, on a shifted 2×2×2 mesh, with the ions' part from the harmonic modes at Γ. One soft mode can dominate that part in a cell.", "known_error": "These weren't themselves checked against measurements. In 356 oxide cells both constants were a median 2% above those of a method in VASP, whose static constant erred by about 25% against measured oxides. That one was 1.6 to 1.8 times too high for five of nine films with much La or Zr, and only 0.4 to 0.6 of the four highest measured constants, those of Nb₂O₅, SrTa₂O₆, LaLuO₃ and a bismuth borate.", "electronic_dielectric_constant": 2.44, "static_dielectric_constant": 5.97, "mean_born_charges_e": {"Al": 2.77, "O": -1.68, "Si": 3.14}}, "run_times": ["r²SCAN+rVV10 relaxation, perturbation theory with a field and Allen–Feldman sums in our DFT code (97 atoms): 381 s on 16 vCPUs (AMD EPYC)."]}